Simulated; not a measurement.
{"formula": "Co3AuAl4", "space_group": "P4/mmm", "property": "plasma frequency and Fermi velocity", "method": {"name": "r²SCAN", "program": "The DFT code and BoltzTraP2 26.3.1", "known_error": "In our tests on 28 metals, its plasma frequencies missed the measured ones by 13% in the median and were mostly too high, most of all in the magnets Fe and FeSn, at 1.7 and 2.6 times the measured."}, "notes": ["BoltzTraP2 interpolated the bands from 189 irreducible k-points. The sums over the Fermi surface are at 300 K, without spin–orbit coupling. The plasma frequency is Drude's, unscreened. All electrons are taken to have one mean free path λ, which isn't calculated. Correlations that make electrons heavier are left out.", "These are the figures of the magnetic order that is given, and can change much with that order.", "The remaining notes are on the crystal's structure and ground state.", "r²SCAN puts the magnetic metals Cr, Fe and Co too low in energy beside many of their compounds, so one that has been made can seem unstable, most of all where that element is among its competing phases.", "r²SCAN can give a metal moments that are too large, or that the real one lacks, and can choose the wrong order."], "values": {"plasma_frequency_eV": 5.6, "rms_fermi_velocity_1e5_m_per_s": 8.13, "resistivity_times_mean_free_path_1e-16_ohm_m2": 13.4, "lowest_plasma_frequency_eV": 5.39, "highest_plasma_frequency_eV": 5.7, "resistivity_times_mean_free_path_along_best_axis_1e-16_ohm_m2": 12.9, "resistivity_times_mean_free_path_along_worst_axis_1e-16_ohm_m2": 14.3, "spin_polarisation_of_current_percent": 68}, "structure": {"cell": {"a": 4.115, "c": 5.978}, "sites": [["Co", "1a", 0, 0, 0], ["Co", "1b", 0, 0, 0.5], ["Co", "1c", 0.5, 0.5, 0], ["Au", "1d", 0.5, 0.5, 0.5], ["Al", "4i", 0, 0.5, 0.2278]], "relaxed_in": "r²SCAN", "starting_structure": "a calculated one from the Alexandria database"}, "ground_state": {"method": "r²SCAN", "program": "dft", "energy_above_hull_meV_per_atom": 49, "magnetic_order": "ferromagnetic"}, "notes_on_the_results": {"notes": ["The plasma frequency is 5.70 eV in the ab plane and 5.39 along c, with a root mean square of 5.60.", "The resistivity times λ is 12.9 × 10⁻¹⁶ Ω m² in the ab plane and 14.3 along c, with a harmonic mean of 13.4.", "The mean plasma frequency is 5.14 eV for the majority spin and 2.23 eV for the minority spin, which add in squares. In these sums the two spins have 0.15 and 0.08 states per eV and atom, with root-mean-square velocities of 9.24 and 5.48 × 10⁵ m/s. With one relaxation time, the current's spin polarisation is 68%, in favour of the majority spin."]}, "run_times": {"this_property": ["r²SCAN single point with band energies, 3 runs (8 atoms, 864 k-points, spin-polarised): from 9 s (bands at 189 k-points) to 17 s (bands at 320 k-points) on 16 vCPUs (AMD EPYC), summing to 37 s.", "BoltzTraP2, band interpolation and Boltzmann transport, 2 runs (8 atoms, 8 bands): 17 s (189 irreducible k-points) and 19 s (84 irreducible k-points) on 4 vCPUs (Intel Xeon).", "Together these used 12 vCPU-minutes."]}}